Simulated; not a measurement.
{"formula": "Sr4Bi4Mn2Nb4O23", "space_group": "C2/m", "property": "orbital make-up of the electronic states", "method": {"name": "r²SCAN+U (U = 1.7 eV on Mn), with Löwdin's projections of the states", "program": "our DFT code", "known_error": "In our tests on eleven compounds of Cr to Ni, VASP's U, which acts on other orbitals than our DFT code's, gave the d states 1 to 9 points more of the valence edge, in one made the lowest empty state another band's, and moved the d states' centre up by up to 0.4 eV and the anion's p down by up to 0.6 in the five where those were compared, while another choice of orbitals often changes a share by 10 to 60% of itself."}, "notes": ["Our DFT code projects the states on free atoms' orbitals, made orthogonal by Löwdin's method, and our own script averages over energy, so counts and shares are approximate.", "A shell's centre is the mean energy of the middle 80% of its filled states, over all its element's atoms, and its marks are the means around their 10% and 90% points. Its count includes its share of the bonds, so a formally empty shell has one too.", "What a shell has below the lowest energy that is counted, as in the 2s bands of N, O and F, is left out, so its count can be short.", "Energies are from the valence-band top, and states are counted down to −12 eV, or −17 for Bi 6s. A shell may have gaps between its marks, so its centre is a mean and needn't be a level. Weight in a distant band can pull a mark far out, and the centre too.", "The U lowers the filled states of the shell that it acts on and raises the empty ones, so these figures depend on its size.", "The shares of the highest filled and the lowest empty state are means over any states that are degenerate with them. Those within 0.3 eV can differ, since a flatter band nearby can outweigh that state.", "The rest of the states lies in shells that aren't named, such as most elements' outer s, or in no orbital, as between the atoms. Most metals' empty p shells aren't projected on, so their neighbours' counts and shares take in part of that weight.", "The empty d shell of Sr is projected on for the shares, and not for the counts.", "The d shell of Sr is wide enough to take in part of the neighbours' states, so its weight in the filled states can be too high.", "These states are calculated without spin–orbit coupling, which would split Bi 6p.", "The remaining notes are on the crystal's structure and ground state.", "In our tests on oxides, the gap in r²SCAN with a U missed measured ones by 0.5 eV on average, and was about as often too wide as too narrow.", "r²SCAN+U can choose the wrong magnetic order, or give one to a crystal that really has none."], "caution": "The crystal's structure or ground state is in some doubt; see the notes after the results.", "values": {"filled_shells": {"Bi 6s": {"electrons_per_atom": 1.8, "centre_eV": -9.19, "lower_mark_eV": -10.8, "upper_mark_eV": -2.2}, "Bi 6p": {"electrons_per_atom": 1.3, "centre_eV": -4.37, "lower_mark_eV": -5.9, "upper_mark_eV": -2.3}, "Mn 3d": {"electrons_per_atom": 5.0, "centre_eV": -3.47, "lower_mark_eV": -5.2, "upper_mark_eV": -0.6}, "Nb 4d": {"electrons_per_atom": 2.5, "centre_eV": -4.76, "lower_mark_eV": -6.2, "upper_mark_eV": -3.0}, "O 2p": {"electrons_per_atom": 5.0, "centre_eV": -3.18, "lower_mark_eV": -5.5, "upper_mark_eV": -1.4}}, "shares_within_0.3_eV_of_the_valence_band_top_percent": {"O 2p": 48, "Mn 3d": 42, "Sr 4d": 2, "Nb 4d": 1, "the rest": 7}, "shares_within_0.3_eV_of_the_conduction_band_bottom_percent": {"Nb 4d": 92, "O 2p": 5, "Bi 6p": 1, "Sr 4d": 1, "Mn 3d": 1, "the rest": 1}, "shares_of_the_highest_filled_state_percent": {"O 2p": 51, "Mn 3d": 41, "Sr 4d": 1, "Nb 4d": 1, "the rest": 6}, "shares_of_the_lowest_empty_state_percent": {"Nb 4d": 96, "O 2p": 2, "Bi 6p": 1, "Sr 4d": 1, "the rest": 1}}, "structure": {"cell": {"a": 5.54, "b": 32.309, "c": 5.536, "beta": 90.18}, "sites": [["Sr", "8j", 0.242, 0.0573, 0.7572], ["Bi", "8j", 0.2131, 0.2115, 0.7553], ["Mn", "4i", 0.2497, 0, 0.2478], ["Nb", "8j", 0.2514, 0.3766, 0.7495], ["O", "2a", 0, 0, 0], ["O", "2b", 0, 0.5, 0], ["O", "2c", 0, 0, 0.5], ["O", "4g", 0, 0.1077, 0], ["O", "4g", 0, 0.2515, 0], ["O", "4g", 0, 0.3809, 0], ["O", "4h", 0, 0.1147, 0.5], ["O", "4h", 0, 0.2499, 0.5], ["O", "4h", 0, 0.3714, 0.5], ["O", "8j", 0.2066, 0.4417, 0.7131], ["O", "8j", 0.1795, 0.1797, 0.2156]], "relaxed_in": "r²SCAN+U (U = 1.7 eV on Mn)", "starting_structure": "a calculated one from the Materials Project"}, "ground_state": {"method": "r²SCAN+U", "program": "our DFT code", "energy_above_hull_meV_per_atom": 35, "magnetic_order": "antiferromagnetic"}, "notes_on_the_results": {"notes": ["The remaining notes are on the crystal's structure and ground state.", "The crystal's relaxation moved far from the starting structure.", "The electrons with a U may settle in several states, and this is the lowest that a search found in this cell."]}, "run_times": {"this_property": ["Our DFT code, r²SCAN+U single point with density of states, 2 runs (37 atoms, 5×5×5 k-mesh, 10×10×10 k-mesh for the density of states, spin-polarised): 16 to 17 min each on 16 vCPUs (AMD EPYC).", "Of these, the runs added for the analysis of the shells (methods run: r²SCAN+U) used 4.6 vCPU-hours.", "Of these, the runs added for the analysis of the band edges (methods run: r²SCAN+U) used 4.3 vCPU-hours.", "A calculation may also rest on runs that weren't added for it."]}}